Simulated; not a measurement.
{"material": "amorphous SiO₂/largely crystalline HfO₂ with an oxide layer of 50% Ba and 50% In", "family": "dipole layers between amorphous silica and largely crystalline hafnia", "design": {"dopant": "In", "codopant": "Ba", "share": 50}, "added_cations_1e14_per_cm2": {"Ba": 3.63, "In": 3.63}, "method": "Learned potentials made this structure. NEP89 quenched the two films, and PET-MAD relaxed them, and then, with every mass set to 25 u, melted the middle of the stack at 5000 K, held it at 3200 K for 4.5 ps, cooled it to 1400 K in 9 ps and then to 100 K, and relaxed it. r²SCAN at 500 eV (PAW, Γ point, dipole correction) then relaxed it for up to 12 steps, towards 0.12 eV/Å. Atoms tagged 0 stayed where the potentials put them, and those tagged 2 moved as one body. The undoped stacks' and crystalline oxides' values were calculated beforehand in the DFT code, with the same PAW files. A threshold shift is the vacuum step of a blank, which is the same stack with a layer of HfO₂, less this stack's.", "check_against_measurements": "This method missed its check: for six elements, differences between mean shifts were 0.32 V off, where 0.25 was allowed and predicting no change gives 0.44. That supports a large change's direction, and not its size. The other quantities are unchecked. No measured shift was compared for Ba. No measured shift was compared for In.", "limits": "There is no silicon channel, gate metal or fixed charge, and the layer was put at the interface by hand. The potentials have no explicit long-range electrostatics. PET-MAD's energies favour large dipoles more than r²SCAN's do, so it probably exaggerates differences between layers. The slab's free faces can set its gap. The melt's height is fixed by an assumed volume for each oxide, which the added thickness mostly repeats.", "note": "This is one small glass. Its step scatters from glass to glass by 0.6 to 1.2 V, depending on the layer, so only the mean of many is a prediction. A state's shares are as the DFT code divides it among the atoms, and another division would give other shares.", "zero_of_the_shifts": "The blank only adds HfO₂ to HfO₂, which should shift nothing, yet its vacuum step lies 0.26 ± 0.05 V from that of the stack with no layer, for an unknown cause. So the zero of these shifts is unsure by about that much, and those from the blank were mostly more negative than the measured ones.", "threshold_shift_of_all_cells_V": {"mean": -0.942, "standard_error": 0.076, "cells": 127, "mean_from_the_stack_with_no_layer": -0.672}, "r2SCAN": {"vacuum_step_hafnia_less_silica_eV": -0.146, "slab_gap_eV": 3.455, "highest_filled_state_shares": {"O": 0.95, "Si": 0.0, "Hf": 0.04, "Ba": 0.0, "In": 0.0}, "lowest_empty_state_shares": {"O": 0.58, "Si": 0.04, "Hf": 0.08, "Ba": 0.05, "In": 0.25}, "threshold_shift_V": -1.13, "largest_force_left_eV_per_angstrom": 0.078, "dopants": {"Ba": {"effective_coordination_number": 6.01, "oxygen_bond_angstrom": 2.805, "share_of_its_oxygens_on_Si": 0.48, "share_of_its_oxygens_on_Hf": 0.52}, "In": {"effective_coordination_number": 4.87, "oxygen_bond_angstrom": 2.106, "share_of_its_oxygens_on_Si": 0.56, "share_of_its_oxygens_on_Hf": 0.44}}, "Si_O_Si_bridges": 42, "oxygens_on_one_Si": 12, "O_O_bonds": 0}, "structure_from_the_learned_potentials": {"cell_angstrom": [10.5, 10.5, 30.0], "elements": "O O O O O O Si O Si Si Si O O O O O Si Si Si O O O O O O Si Si Si O O O Si O O O O Si O O O O Si O O O O Si Si O O Si Si O O Si O O O O O Si Si Si Si O O O Si O O O Si O O Hf O O Hf Hf Hf O O O Hf O O O O Hf O O O Hf O O Hf O O O O Hf O Hf O O Hf O O O O O O Hf Hf Hf O Hf Hf O O O Hf Hf O Hf O O O Hf O Hf O O O O O O O O Hf Hf O O Hf Ba O O Ba O O O In O O In O Ba O In O Ba In", "tags": "010001100100101110101101100111011110100001101111011100001100000110101010222211121121122122122121222111221222211122111111122211121211212121222211111111111111111111", "positions_angstrom": [[2.609, 7.785, 8.528], [5.519, 2.442, 12.546], [5.663, 5.964, 8.744], [4.306, 8.141, 6.579], [8.296, 1.01, 6.416], [6.575, 0.186, 13.269], [9.174, 1.99, 11.388], [8.242, 5.737, 7.739], [5.286, 4.387, 8.678], [5.068, 3.75, 11.657], [10.488, 8.053, 6.693], [6.395, 3.799, 7.669], [3.444, 3.523, 11.681], [2.153, 3.563, 5.959], [1.368, 4.471, 10.486], [1.373, 9.811, 9.643], [2.17, 4.494, 11.899], [8.825, 5.439, 6.253], [1.285, 8.199, 9.323], [3.838, 4.085, 8.016], [5.302, 0.623, 10.826], [2.615, 8.593, 12.757], [0.274, 1.742, 6.249], [7.627, 1.652, 11.177], [4.574, 8.042, 14.491], [6.728, 1.001, 6.746], [0.624, 3.317, 6.493], [3.182, 8.877, 14.317], [7.738, 7.051, 10.009], [10.089, 0.644, 11.089], [6.477, 1.127, 8.374], [6.01, 0.01, 9.477], [9.657, 3.091, 10.286], [7.219, 9.612, 10.089], [8.872, 0.728, 14.939], [6.797, 8.0, 7.763], [0.621, 3.357, 9.607], [1.538, 8.068, 6.175], [9.853, 0.628, 8.444], [2.889, 5.972, 6.504], [6.051, 10.086, 6.322], [1.661, 7.326, 12.27], [1.377, 1.882, 9.726], [4.785, 4.361, 5.599], [0.425, 2.344, 15.017], [1.352, 3.746, 13.064], [1.308, 3.732, 14.72], [0.382, 0.569, 9.669], [9.567, 6.902, 5.955], [5.442, 3.618, 10.084], [6.349, 1.145, 12.03], [7.194, 8.24, 11.027], [9.976, 4.324, 5.924], [4.895, 9.647, 8.644], [7.15, 6.618, 8.556], [6.222, 2.207, 5.762], [0.415, 7.122, 13.199], [1.177, 7.518, 10.745], [7.487, 4.775, 5.49], [0.604, 3.731, 8.048], [3.409, 4.463, 6.482], [5.507, 8.925, 7.325], [6.265, 3.812, 6.048], [9.344, 2.194, 14.516], [3.376, 10.475, 14.442], [0.049, 7.833, 8.345], [9.393, 2.424, 12.902], [2.859, 7.511, 6.944], [5.578, 5.059, 12.286], [9.984, 9.557, 6.344], [8.077, 8.284, 12.392], [9.77, 0.587, 6.837], [8.857, 3.65, 22.496], [1.864, 8.901, 22.503], [7.107, 10.315, 22.981], [3.607, 1.255, 24.51], [8.877, 6.884, 19.12], [0.355, 6.282, 19.029], [1.996, 3.879, 20.402], [5.359, 2.402, 24.084], [3.914, 6.057, 16.875], [7.234, 10.085, 20.854], [3.612, 8.946, 24.461], [8.631, 8.093, 17.135], [3.699, 10.199, 20.892], [1.86, 6.179, 22.693], [7.11, 6.506, 24.505], [7.099, 7.532, 20.609], [7.109, 5.065, 22.98], [1.86, 3.652, 22.498], [7.826, 4.253, 18.106], [5.362, 3.648, 22.497], [3.608, 10.314, 22.984], [8.94, 9.486, 18.506], [8.859, 8.899, 22.499], [7.328, 4.593, 16.185], [0.11, 6.506, 24.507], [5.358, 0.928, 22.695], [7.109, 1.256, 24.506], [5.839, 1.892, 19.619], [7.091, 5.915, 19.188], [10.303, 6.873, 17.155], [8.858, 2.403, 24.081], [3.61, 3.697, 24.455], [3.694, 7.749, 20.476], [1.861, 7.65, 24.085], [1.859, 0.929, 22.695], [0.108, 1.257, 24.508], [3.611, 6.504, 24.506], [3.327, 2.43, 20.297], [6.98, 8.93, 15.97], [3.538, 5.043, 20.831], [0.109, 10.316, 22.984], [3.609, 5.065, 22.979], [8.906, 8.669, 20.407], [5.486, 7.243, 18.71], [5.204, 3.511, 20.4], [3.653, 6.354, 18.982], [6.899, 4.638, 20.77], [2.111, 8.404, 15.421], [4.98, 4.612, 18.732], [5.36, 7.651, 24.081], [1.859, 2.402, 24.083], [0.108, 8.947, 24.459], [5.502, 8.783, 20.299], [0.268, 7.645, 20.509], [2.155, 10.324, 18.786], [8.859, 0.926, 22.693], [1.9, 8.981, 20.295], [5.357, 8.9, 22.496], [3.918, 3.934, 16.896], [1.965, 7.48, 18.715], [5.36, 6.177, 22.691], [5.662, 3.536, 16.117], [7.107, 8.948, 24.456], [2.072, 4.805, 18.601], [7.109, 3.699, 24.457], [3.707, 1.993, 17.473], [0.106, 3.698, 24.454], [0.109, 5.066, 22.98], [8.86, 7.651, 24.084], [8.86, 6.178, 22.693], [7.328, 6.506, 17.143], [3.935, 0.808, 19.119], [1.055, 0.038, 16.486], [6.522, 6.033, 14.873], [2.632, 5.992, 12.265], [8.369, 1.867, 20.034], [9.611, 8.615, 15.425], [0.218, 4.796, 20.588], [0.558, 4.965, 15.338], [5.511, 7.34, 16.312], [0.05, 10.118, 20.869], [5.22, 9.894, 18.61], [8.131, 9.405, 14.13], [5.668, 7.976, 11.486], [2.894, 0.838, 12.053], [8.454, 3.354, 15.166], [0.574, 6.999, 15.228], [2.79, 3.521, 15.295], [5.626, 0.812, 15.8], [5.766, 6.835, 13.154]]}, "structure_after_r2SCAN": {"cell_angstrom": [10.5, 10.5, 30.0], "elements": "O O O O O O Si O Si Si Si O O O O O Si Si Si O O O O O O Si Si Si O O O Si O O O O Si O O O O Si O O O O Si Si O O Si Si O O Si O O O O O Si Si Si Si O O O Si O O O Si O O Hf O O Hf Hf Hf O O O Hf O O O O Hf O O O Hf O O Hf O O O O Hf O Hf O O Hf O O O O O O Hf Hf Hf O Hf Hf O O O Hf Hf O Hf O O O Hf O Hf O O O O O O O O Hf Hf O O Hf Ba O O Ba O O O In O O In O Ba O In O Ba In", "tags": "010001100100101110101101100111011110100001101111011100001100000110101010222211121121122122122121222111221222211122111111122211121211212121222211111111111111111111", "positions_angstrom": [[2.609, 7.785, 8.528], [5.447, 2.501, 12.519], [5.663, 5.964, 8.744], [4.306, 8.141, 6.579], [8.296, 1.01, 6.416], [6.514, 0.276, 13.268], [9.121, 2.052, 11.382], [8.242, 5.737, 7.739], [5.286, 4.387, 8.678], [5.047, 3.816, 11.622], [10.488, 8.053, 6.693], [6.395, 3.799, 7.669], [3.421, 3.655, 11.656], [2.153, 3.563, 5.959], [1.349, 4.545, 10.434], [1.35, 9.837, 9.64], [2.119, 4.584, 11.865], [8.825, 5.439, 6.253], [1.281, 8.223, 9.318], [3.838, 4.085, 8.016], [5.276, 0.645, 10.812], [2.474, 8.708, 12.722], [0.274, 1.742, 6.249], [7.577, 1.705, 11.152], [4.41, 8.098, 14.408], [6.728, 1.001, 6.746], [0.624, 3.317, 6.493], [3.036, 8.966, 14.285], [7.723, 7.061, 10.007], [10.041, 0.701, 11.099], [6.477, 1.127, 8.374], [5.997, 0.018, 9.48], [9.629, 3.142, 10.278], [7.219, 9.629, 10.066], [8.886, 0.764, 14.878], [6.797, 8.0, 7.763], [0.598, 3.393, 9.612], [1.538, 8.068, 6.175], [9.853, 0.628, 8.444], [2.889, 5.972, 6.504], [6.051, 10.086, 6.322], [1.551, 7.411, 12.271], [1.346, 1.915, 9.749], [4.785, 4.361, 5.599], [0.34, 2.449, 14.974], [1.272, 3.766, 12.961], [1.174, 3.845, 14.619], [0.357, 0.595, 9.691], [9.567, 6.902, 5.955], [5.422, 3.591, 10.06], [6.297, 1.212, 12.013], [7.161, 8.259, 11.006], [9.976, 4.324, 5.924], [4.895, 9.647, 8.644], [7.15, 6.618, 8.556], [6.222, 2.207, 5.762], [0.288, 7.234, 13.172], [1.125, 7.534, 10.724], [7.487, 4.775, 5.49], [0.604, 3.731, 8.048], [3.409, 4.463, 6.482], [5.507, 8.925, 7.325], [6.265, 3.812, 6.048], [9.254, 2.269, 14.5], [3.277, 10.555, 14.427], [0.049, 7.833, 8.345], [9.286, 2.53, 12.888], [2.859, 7.511, 6.944], [5.638, 5.133, 12.161], [9.984, 9.557, 6.344], [8.009, 8.34, 12.38], [9.77, 0.587, 6.837], [8.564, 3.869, 22.404], [1.571, 9.12, 22.411], [6.814, 10.534, 22.889], [3.314, 1.474, 24.418], [8.597, 7.097, 19.054], [0.068, 6.466, 18.998], [1.706, 4.068, 20.326], [5.066, 2.621, 23.992], [3.654, 6.216, 16.784], [6.954, 10.299, 20.737], [3.32, 9.165, 24.369], [8.412, 8.188, 17.072], [3.428, 10.406, 20.793], [1.567, 6.398, 22.601], [6.817, 6.725, 24.414], [6.8, 7.735, 20.519], [6.816, 5.284, 22.888], [1.567, 3.87, 22.407], [7.632, 4.399, 18.087], [5.069, 3.867, 22.405], [3.316, 10.533, 22.893], [8.726, 9.639, 18.366], [8.566, 9.118, 22.408], [7.196, 4.68, 16.157], [-0.182, 6.724, 24.416], [5.065, 1.147, 22.604], [6.816, 1.475, 24.414], [5.551, 2.107, 19.554], [6.803, 6.117, 19.137], [10.026, 6.862, 17.081], [8.565, 2.622, 23.989], [3.318, 3.916, 24.363], [3.419, 7.958, 20.37], [1.568, 7.869, 23.994], [1.567, 1.148, 22.603], [-0.184, 1.476, 24.416], [3.318, 6.723, 24.414], [3.038, 2.638, 20.209], [6.814, 9.009, 15.885], [3.246, 5.247, 20.736], [-0.184, 10.535, 22.892], [3.317, 5.284, 22.888], [8.622, 8.911, 20.315], [5.205, 7.455, 18.6], [4.907, 3.718, 20.328], [3.355, 6.564, 18.89], [6.622, 4.824, 20.688], [1.956, 8.496, 15.376], [4.741, 4.831, 18.658], [5.067, 7.87, 23.99], [1.566, 2.621, 23.992], [-0.184, 9.166, 24.367], [5.223, 9.009, 20.2], [-0.025, 7.859, 20.453], [1.859, 10.546, 18.723], [8.566, 1.145, 22.601], [1.607, 9.183, 20.217], [5.065, 9.118, 22.405], [3.76, 4.105, 16.825], [1.66, 7.695, 18.634], [5.067, 6.396, 22.599], [5.521, 3.649, 16.123], [6.814, 9.167, 24.364], [1.792, 5.018, 18.544], [6.816, 3.918, 24.366], [3.438, 2.189, 17.383], [-0.187, 3.917, 24.363], [-0.184, 5.285, 22.889], [8.567, 7.87, 23.992], [8.567, 6.397, 22.602], [7.081, 6.604, 17.096], [3.64, 1.021, 19.045], [0.791, 0.103, 16.426], [6.352, 6.093, 14.821], [2.535, 6.077, 12.301], [8.12, 2.234, 20.038], [9.464, 8.674, 15.4], [-0.084, 4.981, 20.51], [0.314, 5.051, 15.137], [5.305, 7.427, 16.238], [-0.25, 10.351, 20.765], [4.923, 10.117, 18.479], [8.022, 9.486, 14.1], [5.617, 8.021, 11.418], [2.854, 0.966, 12.096], [8.3, 3.342, 15.205], [0.416, 7.077, 15.211], [2.668, 3.769, 15.182], [5.482, 0.893, 15.904], [5.631, 6.896, 13.101]]}, "run_times": ["melt and quench of 2 cells with the learned potential PET-MAD, 64 runs (162 atoms): 2,210 to 11,181 s each on 4 vCPUs (AMD EPYC, Intel Xeon).", "r²SCAN relaxation, 127 runs (162 atoms): 112 to 1,257 s each on 16 vCPUs (AMD EPYC, Intel Xeon).", "HSE06 single point, 4 runs (162 atoms): 539 to 985 s each on 16 vCPUs (AMD EPYC, Intel Xeon)."]}